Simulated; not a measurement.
{"formula": "Ni3Pt4Cu", "space_group": "Pmma", "property": "orbital make-up of the electronic states", "method": {"name": "r²SCAN, with Löwdin's projections of the states", "program": "our DFT code", "known_error": "In our tests on 61 crystals, our DFT code and VASP agreed within 0.05 eV on a centre and 1 point on a share nine times in ten, but another choice of orbitals often changes a share by 10 to 60% of itself, and typically moves a centre by 0.1 eV, or by 0.3 for an early metal's d and 0.7 for a metal's p."}, "notes": ["Our DFT code projects the states on free atoms' orbitals, made orthogonal by Löwdin's method, and our own script averages over energy, so counts and shares are approximate.", "A shell's centre is the mean energy of the middle 80% of its filled states, over all its element's atoms, and its marks are the means around their 10% and 90% points. Its count includes its share of the bonds, so a formally empty shell has one too.", "Energies are from the Fermi level, and states are counted down to −12 eV. A shell may have gaps between its marks, so its centre is a mean and needn't be a level. Weight in a distant band can pull a mark far out, and the centre too.", "Densities of states are of both spins, and are converged to about 5%, except beside narrow peaks and in dips. Those at the Fermi level are averaged over about 0.1 eV, so beside a steep edge they take in its tail.", "The rest of the states lies in shells that aren't named, such as most elements' outer s, or in no orbital, as between the atoms. Most metals' empty p shells aren't projected on, so their neighbours' counts and shares take in part of that weight.", "These states are calculated without spin–orbit coupling, which would split Pt 5d.", "The remaining notes are on the crystal's structure and ground state.", "r²SCAN can give a metal moments that are too large, or that the real one lacks, and can choose the wrong order."], "structure": {"cell": {"a": 8.667, "b": 5.454, "c": 4.477}, "sites": [["Ni", "2a", 0, 0, 0], ["Ni", "2e", 0.25, 0, 0.3661], ["Ni", "2f", 0.25, 0.5, 0.3676], ["Pt", "4h", 0, 0.249, 0.5], ["Pt", "4k", 0.25, 0.2487, 0.8747], ["Cu", "2b", 0, 0.5, 0]], "relaxed_in": "r²SCAN", "starting_structure": "a calculated one from the Alexandria database"}, "values": {"filled_shells": {"Ni 3d": {"electrons_per_atom": 8.7, "centre_eV": -2.11, "lower_mark_eV": -4.5, "upper_mark_eV": -0.6}, "Pt 5d": {"electrons_per_atom": 9.0, "centre_eV": -3.59, "lower_mark_eV": -5.9, "upper_mark_eV": -0.9}, "Cu 3d": {"electrons_per_atom": 9.7, "centre_eV": -2.6, "lower_mark_eV": -4.6, "upper_mark_eV": -1.1}}, "states_at_the_fermi_level_per_eV_per_atom": 0.89, "mean_states_per_eV_per_atom_in_ranges_from_the_fermi_level": {"−1.5 to 0 eV": 1.6, "−0.3 to 0 eV": 0.89, "0 to 0.3 eV": 0.87, "0 to 1.5 eV": 0.56}, "shares_at_the_fermi_level_percent": {"Ni 3d": 49, "Pt 5d": 37, "Cu 3d": 4, "the rest": 11}, "states_at_the_fermi_level_per_eV_per_atom_of_its_element": {"Ni 3d": 1.16, "Pt 5d": 0.65, "Cu 3d": 0.27}}, "ground_state": {"method": "r²SCAN", "program": "our DFT code", "energy_above_hull_meV_per_atom": 33, "magnetic_order": "ferromagnetic"}, "notes_on_the_results": {"notes": ["Within 1.5 eV of the Fermi level the density of states, per eV and atom and averaged over about 0.1 eV, is highest (2.16) at −1.35 eV. Within 1.5 eV of the Fermi level it is lowest (0.25) at the upper end of that range."]}, "run_times": {"this_property": ["Our DFT code, r²SCAN single point with density of states (16 atoms, 224 k-points, 1,440-point k-mesh for the density of states, spin-polarised): 4.8 min on 16 vCPUs (Intel Xeon)."]}}